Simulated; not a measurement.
{"formula": "CuBr", "space_group": "F-43m", "property": "the gap, split-off energies, and Rashba and valley splittings of an insulator", "method": {"name": "a study of the band edges with spin–orbit coupling, starting from the crystal as relaxed in r²SCAN", "program": "dft", "settings": {"functional": "r2SCAN"}, "run_in": "r²SCAN with spin–orbit coupling", "as_run": ["The DFT code calculated the crystal again in r²SCAN with spin–orbit coupling, self-consistently and with no atom moved."], "in_general": "The DFT code finds the band edges self-consistently with spin–orbit coupling, on the ground state's structure. A Rashba or other linear coefficient is half the slope at which the spins' branches part, from where time reversal joins them. In r²SCAN, split-off energies lie typically 5% under the measurements in Carrier and Wei (arXiv:cond-mat/0403409). One giant Rashba splitting matches Sakano's photoemission (arXiv:1205.3005). The gaps are too narrow. The DFT code gives the levels and spins. Our own scripts take their differences and slopes, and take the crystal field out of a split-off energy by Hopfield's model."}, "notes": ["The DFT code calculated the crystal again in r²SCAN with spin–orbit coupling, self-consistently and with no atom moved."], "structure": {"cell": {"a": 5.656}, "sites": [["Cu", "4a", 0, 0, 0], ["Br", "4c", 0.25, 0.25, 0.25]], "relaxed_in": "r²SCAN", "starting_structure": "a measured one from the Crystallography Open Database"}, "values": {"band_gap_with_spin–orbit_coupling_in_r²SCAN_in_eV": 0.88, "split-off_energy_of_the_valence_edge_in_r²SCAN_in_eV": 0.058, "spin_splitting_at_the_valence_edge_in_r²SCAN_in_meV": 7, "linear_coefficient_of_the_valence_edge's_spin_splitting_in_r²SCAN_in_eV_Å": null, "share_of_Rashba's_pattern_in_the_valence_edge's_spins_in_r²SCAN_in_%": null, "share_of_the_valence_edge's_spins_on_one_axis_in_r²SCAN_in_%": null, "overall_share_of_the_valence_edge's_spins_on_one_axis_in_r²SCAN_in_%": null, "split-off_energy_of_the_conduction_edge_in_r²SCAN_in_eV": null, "spin_splitting_at_the_conduction_edge_in_r²SCAN_in_meV": 0, "linear_coefficient_of_the_conduction_edge's_spin_splitting_in_r²SCAN_in_eV_Å": 0, "share_of_Rashba's_pattern_in_the_conduction_edge's_spins_in_r²SCAN_in_%": 0, "share_of_the_conduction_edge's_spins_on_one_axis_in_r²SCAN_in_%": null, "overall_share_of_the_conduction_edge's_spins_on_one_axis_in_r²SCAN_in_%": null, "valley_splitting_of_the_valence_edge_in_r²SCAN_in_meV": 0}, "notes_on_the_results": {"notes": ["Band gap with the coupling: 0.88 eV, indirect, from a point near k = (0.02, 0.02, 0.02) to Γ, against 0.90 eV without it. At the conduction edge's k-point the direct gap is only 2.1 meV wider. Here k is in the reciprocal axes of the conventional cell.", "Without the coupling, the valence edge at Γ is a threefold level. With it, the edge there is fourfold, counting spins, and a twofold level lies 58 meV lower, which is the split-off energy.", "Without the coupling, the conduction edge isn't a threefold level that lies clear of the other bands, so it gets no split-off energy.", "Spins at the valence edge: the band's two branches lie 7.5 meV apart. The edge lies 0.030 Å⁻¹ from Γ, where time reversal makes them meet, and 2.1 meV higher than the band there. At Γ the level is fourfold, or nearly, so no one linear coefficient describes it. In the directions that were tried, a step of 0.004 Å⁻¹ parts the two levels nearest the gap as an α of up to 0.06 eV Å would, which doesn't count.", "Spins at the conduction edge: the band's two branches lie within 1 meV of each other. Near Γ they have no splitting that is linear in k, or one with a coefficient under 0.05 eV Å."]}, "run_times": {"this_calculation": ["r²SCAN+SOC single point with band energies (2 atoms, 7×7×7 k-mesh, with a search for the band edges over many further k-points): 33 s on 4 vCPUs (Intel Xeon)."]}}